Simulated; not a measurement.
{"formula": "CaLa2Pd3", "space_group": "P4/mmm", "property": "plasma frequency and Fermi velocity", "method": {"name": "r²SCAN", "program": "The DFT code and BoltzTraP2 26.3.1", "known_error": "In our tests on 28 metals, its plasma frequencies missed the measured ones by 13% in the median and were mostly too high, most of all in the magnets Fe and FeSn, at 1.7 and 2.6 times the measured."}, "notes": ["BoltzTraP2 interpolated the bands from 140 irreducible k-points. The sums over the Fermi surface are at 300 K, without spin–orbit coupling. The plasma frequency is Drude's, unscreened. All electrons are taken to have one mean free path λ, which isn't calculated. Correlations that make electrons heavier are left out."], "values": {"plasma_frequency_eV": 4.69, "rms_fermi_velocity_1e5_m_per_s": 6.07, "resistivity_times_mean_free_path_1e-16_ohm_m2": 14.4, "lowest_plasma_frequency_eV": 4.55, "highest_plasma_frequency_eV": 4.76, "resistivity_times_mean_free_path_along_best_axis_1e-16_ohm_m2": 14.0, "resistivity_times_mean_free_path_along_worst_axis_1e-16_ohm_m2": 15.3}, "structure": {"cell": {"a": 3.627, "c": 10.854}, "sites": [["Ca", "1a", 0, 0, 0], ["La", "2g", 0, 0, 0.3279], ["Pd", "1d", 0.5, 0.5, 0.5], ["Pd", "2h", 0.5, 0.5, 0.1685]], "relaxed_in": "r²SCAN", "starting_structure": "a calculated one from the Alexandria database"}, "ground_state": {"method": "r²SCAN", "program": "dft", "energy_above_hull_meV_per_atom": 58, "magnetic_order": "none"}, "notes_on_the_results": {"notes": ["The plasma frequency is 4.76 eV in the ab plane and 4.55 along c, with a root mean square of 4.69. On their own k-mesh, these sums have 0.55 states per eV and atom at the Fermi level.", "The resistivity times λ is 14.0 × 10⁻¹⁶ Ω m² in the ab plane and 15.3 along c, with a harmonic mean of 14.4."]}, "run_times": {"this_property": ["r²SCAN single point with band energies, 2 runs (6 atoms, 324 k-points): 12 s (bands at 60 k-points) and 17 s (bands at 140 k-points) on 4 vCPUs (AMD EPYC).", "r²SCAN single point with band energies (6 atoms, 324 k-points, bands at 320 k-points): 11 s on 16 vCPUs (AMD EPYC).", "BoltzTraP2, band interpolation and Boltzmann transport, 2 runs (6 atoms): 5 s (4 bands, 60 irreducible k-points) and 5 s (5 bands, 140 irreducible k-points) on 4 vCPUs (AMD EPYC).", "Together these used 5.5 vCPU-minutes."]}}